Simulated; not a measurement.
{"material": "P6₃/mmc Cr₂AlC(0001) on Pm-3m ScRh₃(111)", "family": "joints between two conductors", "design": {"substrate": "ScRh3", "film": "Cr2AlC", "fit": 1}, "method": "One abrupt interface between two stoichiometric slabs in vacuum, at 0 K, with the film strained to the substrate. Indices are on the axes of each space group's standard setting. Each crystal was relaxed beforehand in r²SCAN+rVV10 in VASP. The learned potential PET-MAD ranked its faces and endings, and with D3 chose the arrangement, and but for magnetic metals and some other magnets set the film's thinning and inner displacements and each slab's far face, which DFT holds as they are. r²SCAN+rVV10 in our DFT code (PAW, 480 eV, dipole correction) relaxed up to 6 Å on each side of the interface, and the same atoms of each slab alone, for up to three pairs of endings. The values are those of the pair with the highest work of separation less the cost of its two cuts, which is the potential's less what the bare slabs gain in DFT.", "check_against_measurements": {"summary": "The works were compared with published values for 30 pairs. The 6 pairs of solid elements, whose values rest on estimated surface energies, were 0.27 J/m² off (root mean square), but the 24 of a metal on a carbide, nitride or boride, mostly measured as liquid drops and then raised by 28% (the median by which the solid metals' calculated surface energies exceed their liquids' measured surface tensions), were 1.3 J/m² too high on average, and their differences hardly beat predicting none (1.15 against 1.26 J/m²). The work functions of 41 faces, nearly all of elements, were 0.31 eV off, and 0.11 eV too low on average. Works between other compounds, and the distance, are unchecked. About a fifth of the library was added after this comparison: most of its magnets, ordered alloys and semimetals, every crystal of over 24 atoms, and those with Pr, Nd or a noble gas.", "properties": {"work of separation": {"bar": "missed, with an error in a change of 1.18 J/m², against a bar of 0.45 and 1.44 for predicting no change", "least_change_taken_as_resolved": "1.45 J/m²"}, "contact potential": {"bar": "missed, with an error in a change of 0.41 eV, against a bar of 0.30 and 0.82 for predicting no change", "least_change_taken_as_resolved": "0.45 eV"}}}, "warnings": ["Cr₂AlC is taken to have no magnetic order, and so has no spin here, whether or not r²SCAN would give it a moment.", "Nothing tests how far the two crystals would react in time, or whether this interface could be grown. Other faces, endings or oxygen contents can give very different values."], "substrate": {"formula": "ScRh3", "space_group": "Pm-3m", "lattice_lengths_A": [3.891, 3.891, 3.891], "face": "(111)", "cells_in_the_ending": 1, "outer_planes_before_relaxing": "ScRh₃, ScRh₃ at 2.2 Å", "on_the_relaxed_bare_face": "each element's outermost atom lies at a depth of 0.0 Å for Sc and 0.1 Å for Rh", "bare_work_function_eV": 4.33}, "film": {"formula": "Cr2AlC", "space_group": "P6_3/mmc", "lattice_lengths_A": [2.824, 2.824, 12.603], "face": "(0001)", "cells_in_the_ending": 1, "outer_planes_before_relaxing": "Cr, C at 1.1 Å, Cr at 2.1 Å", "on_the_relaxed_bare_face": "each element's outermost atom lies at a depth of 0.0 Å for Cr, 1.0 Å for C and 4.3 Å for Al", "note": "The lattice lengths are the unstrained crystal's, and the bare levels the strained film's.", "bare_work_function_eV": 4.8}, "fit": "4 cells of Cr₂AlC(0001) on 1 of ScRh₃(111), with [2-1-10] along [10-1], in 26.2 Å² and 56 atoms; the film is strained by −2.6% and −2.6% in the plane and +1.2% along its normal", "values": {"work_of_separation_J_per_m2": 5.35, "shortest_distance_across_A": 2.56, "contact_potential_eV": 0.47}, "standard_errors": {"work_of_separation_J_per_m2": 0.1, "contact_potential_eV": 0.17, "shortest_distance_across_A": 0.02}, "definitions": {"work_of_separation_J_per_m2": "The energy to part the interface into two relaxed slabs, with the film still strained.", "shortest_distance_across_A": "The shortest distance between an atom of the substrate and one of the film.", "contact_potential_eV": "The film's work function less the substrate's, on the bare faces that join.", "standard_errors": "Rough allowances for tied endings, a field in a slab, charge in r²SCAN's bands or a semimetal's gap on the k-mesh. They aren't statistical, and leave out the method's own error."}, "search": ["the learned potential PET-MAD, with D3's dispersion, relaxed 32 placings of 2 pairs of endings, and has a work of separation of 5.48 J/m² for this one", "ScRh₃ ends, before relaxing and in one cell of its face, in ScRh₃, ScRh₃ at 2.2 Å", "Cr₂AlC ends, before relaxing and in one cell of its face, in Cr, C at 1.1 Å, Cr at 2.1 Å"], "other_endings": ["in the same DFT with Cr₂AlC ending in Al, Cr at 2.1 Å, which ranks 0.16 J/m² behind: contact potential +0.13 eV and work of separation 5.15 J/m², with a bare work function of 4.46 eV for Cr₂AlC and Al–Rh nearest across (its joined cell's furthest atom, of Sc, moved 0.30 Å)", "another pair of endings ties with the first, in this ranking or in the potential's alone, so its values could have come first"], "bonding": "shortest distance across 2.56 Å (Cr–Rh, the film's atom first); contacts within 1.17 times their covalent radii and 0.7 Å of both atoms' shortest: Cr–Rh 34.3 per nm² at 2.56–2.65 Å, Cr–Sc 11.4 per nm² at 2.88–2.89 Å", "structure": {"cell_A": [[5.503, 0.0, 0.0], [-2.751, 4.765, 0.0], [0.0, 0.0, 38.4]], "symbols": "Sc Rh Rh Rh Sc Rh Rh Rh Sc Rh Rh Rh Sc Rh Rh Rh Sc Rh Rh Rh Sc Rh Rh Rh Al Cr C Cr Al Cr C Cr Al Cr C Cr Al Cr C Cr Al Cr C Cr Al Cr C Cr Al Cr C Cr Al Cr C Cr", "substrate_atoms": 24, "positions_from_the_learned_potential_A": [[2.75, 1.59, 7.1], [-1.37, 3.97, 7.19], [0.0, 1.6, 7.19], [1.37, 3.97, 7.19], [-0.0, 3.18, 9.38], [4.11, 0.8, 9.35], [2.75, 3.16, 9.35], [1.39, 0.8, 9.35], [5.5, 0.0, 11.59], [1.38, 2.38, 11.59], [2.75, 0.0, 11.59], [-1.38, 2.38, 11.59], [2.75, 1.59, 13.81], [-1.38, 3.97, 13.84], [-0.0, 1.58, 13.84], [1.37, 3.97, 13.84], [-0.0, 3.17, 16.07], [4.1, 0.8, 16.07], [2.75, 3.15, 16.07], [1.4, 0.8, 16.07], [5.5, 0.0, 18.14], [1.39, 2.37, 18.4], [2.75, 0.01, 18.4], [4.1, 2.37, 18.4], [-1.39, 3.96, 31.3], [2.74, 3.16, 29.11], [2.74, 4.75, 28.03], [-1.38, 3.95, 26.92], [2.74, 3.16, 24.82], [-1.38, 3.96, 22.71], [2.74, 4.75, 21.57], [2.75, 3.13, 20.5], [1.36, 3.96, 31.3], [-0.01, 3.16, 29.11], [-0.01, 4.75, 28.03], [1.37, 3.95, 26.92], [-0.01, 3.16, 24.82], [1.37, 3.96, 22.71], [-0.01, 4.74, 21.61], [-0.01, 3.16, 20.41], [-0.01, 1.57, 31.3], [4.12, 0.78, 29.11], [4.12, 2.37, 28.03], [-0.01, 1.57, 26.92], [4.11, 0.78, 24.82], [-0.01, 1.57, 22.71], [-1.37, 2.38, 21.61], [4.09, 0.8, 20.5], [2.74, 1.57, 31.3], [1.37, 0.78, 29.11], [1.37, 2.37, 28.03], [2.74, 1.57, 26.92], [1.37, 0.78, 24.82], [2.74, 1.58, 22.71], [1.36, 2.38, 21.61], [1.4, 0.8, 20.5]], "relaxed_positions_A": [[2.75, 1.59, 7.1], [-1.37, 3.97, 7.19], [0.0, 1.6, 7.19], [1.37, 3.97, 7.19], [-0.0, 3.18, 9.38], [4.11, 0.8, 9.35], [2.75, 3.16, 9.35], [1.39, 0.8, 9.35], [5.5, 0.0, 11.59], [1.38, 2.38, 11.59], [2.75, 0.0, 11.59], [-1.38, 2.38, 11.59], [2.75, 1.59, 13.83], [-1.37, 3.96, 13.84], [0.0, 1.59, 13.84], [1.37, 3.96, 13.84], [-0.0, 3.17, 16.1], [4.11, 0.8, 16.07], [2.75, 3.16, 16.06], [1.38, 0.8, 16.06], [5.51, -0.01, 18.14], [1.39, 2.37, 18.41], [2.75, 0.0, 18.42], [4.12, 2.37, 18.42], [-1.38, 3.96, 31.28], [2.75, 3.17, 29.1], [2.75, 4.76, 28.02], [-1.38, 3.96, 26.91], [2.75, 3.16, 24.82], [-1.37, 3.96, 22.71], [2.75, 4.75, 21.59], [2.75, 3.15, 20.53], [1.37, 3.96, 31.28], [-0.0, 3.17, 29.1], [-0.0, 4.76, 28.02], [1.37, 3.96, 26.91], [-0.0, 3.17, 24.82], [1.37, 3.96, 22.72], [-0.0, 4.75, 21.6], [-0.0, 3.17, 20.42], [-0.01, 1.58, 31.28], [4.12, 0.78, 29.1], [4.12, 2.37, 28.02], [-0.0, 1.58, 26.91], [4.12, 0.78, 24.82], [-0.0, 1.58, 22.71], [-1.37, 2.38, 21.6], [4.11, 0.79, 20.53], [2.74, 1.58, 31.28], [1.37, 0.78, 29.1], [1.37, 2.37, 28.02], [2.75, 1.58, 26.91], [1.38, 0.78, 24.82], [2.75, 1.58, 22.7], [1.37, 2.38, 21.6], [1.39, 0.8, 20.54]], "largest_force_eV_per_A": 0.036}, "run_times": ["structure search with the learned potential PET-MAD and D3 (56 atoms): 93 s on 16 vCPUs (Intel Xeon).", "r²SCAN+rVV10 relaxation of a slab in our DFT code, 5 runs (24 to 56 atoms): 32 to 179 s each on 16 vCPUs (AMD EPYC, Intel Xeon).", "r²SCAN+rVV10 single point of a slab in our DFT code, 5 runs (24 to 56 atoms): 41 to 193 s each on 16 vCPUs (AMD EPYC, Intel Xeon)."]}